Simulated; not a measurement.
{"formula": "Rb2Pt3US6", "space_group": "Fmmm", "property": "electric field gradients and quadrupole couplings", "method": {"name": "r²SCAN", "program": "dft", "known_error": "In our tests on 74 crystals, none a known magnet or with a U, 83 quadrupole couplings lay typically 10% from the measured ones, but small ones can be far off, and in four salts with nearly degenerate d orbitals Fe's Mössbauer splittings were mostly 1.6 to 3 times too large."}, "notes": ["The gradients are for atoms at rest. Vzz is the tensor's principal value of largest size. A coupling is the size of eQVzz/h, for the isotope's tabulated quadrupole moment Q (Stone, IAEA, INDC(NDS)-0833, 2021). A site's number counts its element's sites in the structure's order.", "Spin–orbit coupling is left out, which can move the gradients at and beside Pt and U. In our tests it moved some heavy elements' by next to nothing, and Bi's in Bi₂Se₃ by over half.", "The gradients are those of the magnetic state, whose order, uneven filling of the orbitals or slight distortion can give a site a gradient or an asymmetry that the structure's symmetry forbids. Where it makes a site's atoms differ, the largest is given. An NQR line leaves out the hyperfine field of that order, which would split it.", "The remaining notes are on the crystal's structure and ground state.", "A partly filled 5f shell has several states in r²SCAN, and a calculation can end in one that is up to 0.1 eV per atom above the lowest, with another gap and another ranking of the magnetic orders.", "The ground state's moments on uranium are the spins alone, without the orbital moments that spin–orbit coupling brings. The real moments on uranium, and their order, may be quite different, or they may vanish.", "r²SCAN puts the filled 5f levels of uranium too high and the empty ones too low, so the real gap may be much wider than r²SCAN's.", "The ground state's two gaps alone don't show whether spin–orbit coupling has inverted the bands.", "With spin–orbit coupling a gap in r²SCAN is usually too narrow, unless the bands are inverted, so it needn't be nearer the real one than the gap without.", "r²SCAN can choose the wrong magnetic order, or give one to a crystal that really has none."], "caution": "Some of these results are doubtful; see the notes after them.", "values": {"sites": {"Rb1": {"Vzz_1e21_V_per_m2": 0.63, "asymmetry": 0.04, "Vzz_axis": "along a", "isotope": "87Rb", "quadrupole_coupling_size_MHz": 2.05, "highest_NQR_line_MHz": 1.02}, "Rb2": {"Vzz_1e21_V_per_m2": 2.45, "asymmetry": 0.03, "Vzz_axis": "along b", "isotope": "87Rb", "quadrupole_coupling_size_MHz": 7.91, "highest_NQR_line_MHz": 3.95}, "Pt1": {"Vzz_1e21_V_per_m2": null}, "Pt2": {"Vzz_1e21_V_per_m2": null}, "U": {"Vzz_1e21_V_per_m2": null}, "S1": {"Vzz_1e21_V_per_m2": -11.6, "asymmetry": 0.26, "isotope": "33S", "quadrupole_coupling_size_MHz": 19.5, "highest_NQR_line_MHz": 9.85}, "S2": {"Vzz_1e21_V_per_m2": -12.0, "asymmetry": 0.24, "isotope": "33S", "quadrupole_coupling_size_MHz": 20.1, "highest_NQR_line_MHz": 10.2}}}, "structure": {"cell": {"a": 9.819, "b": 14.603, "c": 17.011}, "sites": [["Rb", "8f", 0.25, 0.25, 0.25], ["Rb", "8h", 0, 0.1868, 0], ["Pt", "8g", 0.3265, 0, 0], ["Pt", "16n", 0.1633, 0, 0.1609], ["U", "8i", 0, 0, 0.3333], ["S", "16m", 0, 0.1092, 0.2001], ["S", "32p", 0.1943, 0.1098, 0.3997]], "relaxed_in": "r²SCAN", "starting_structure": "a measured one from the Crystallography Open Database"}, "ground_state": {"method": "r²SCAN", "program": "dft", "energy_above_hull_meV_per_atom": 0, "magnetic_order": "ferromagnetic", "kind_of_order_is_decided_in_this_method": false}, "notes_on_the_results": {"notes": ["In 10²¹ V/m², Vzz comes out as +9.18 (asymmetry 0.66) at Pt1 and +8.8 (asymmetry 0.77) at Pt2. That isn't given as a value, since it's what is left of large parts that cancel, on which our codes have disagreed.", "In 10²¹ V/m², Vzz comes out as +5.62 (asymmetry 0.03) at U. That isn't given as a value, since the f shell may be partly filled, and this calculation can't be relied on for which of its orbitals are filled.", "The remaining notes are on the crystal's structure and ground state.", "The magnetic order is undecided, since the lowest states are too close to rank with confidence.", "The gap depends on the order: in r²SCAN and on the same k-points, another state, with opposed spins and no net moment, has a gap that is 0.06 eV wider."]}, "run_times": {"this_property": ["r²SCAN single point with electric field gradients (24 atoms, 96 k-points, spin-polarised): 68 s on 16 vCPUs (AMD EPYC)."]}}